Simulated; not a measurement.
{"formula": "Ba3In2Si3", "space_group": "Cmcm", "property": "band gap", "method": {"name": "HSE06, without phonons or spin–orbit coupling", "program": "dft", "known_error": "In our tests HSE06 closed several narrow gaps, of up to 0.3 eV, and an optical one of 0.75 eV. A zero can also be false where the real crystal has a lower symmetry."}, "caution": "Some of these results are doubtful; see the notes after them.", "structure": {"cell": {"a": 4.684, "b": 13.062, "c": 15.827}, "sites": [["Ba", "4c", 0, 0.1545, 0.25], ["Ba", "8f", 0, 0.4347, 0.1057], ["In", "8f", 0, 0.2613, 0.5934], ["Si", "4c", 0, 0.8475, 0.25], ["Si", "8f", 0, 0.1391, 0.0477]], "relaxed_in": "r²SCAN", "starting_structure": "a guess, made by putting other elements into a known structure and scaling its cell"}, "values": {"band_gap_eV": 0.0, "band_gap_with_spin_orbit_eV": null}, "ground_state": {"method": "r²SCAN", "program": "dft", "energy_above_hull_meV_per_atom": 128, "band_gap_eV": 0.0, "magnetic_order": "none"}, "notes_on_the_results": {"notes": ["The valence and conduction bands overlap, by at least 0.37 eV.", "With spin–orbit coupling a gap may open where bands touch or cross.", "HSE06 with spin–orbit coupling wasn't run, since so plain a metal would have no gap with it either."]}, "run_times": {"this_property": ["HSE06 single point with band energies (16 atoms, 48 k-points, bands at 6 k-points): 31 s on 32 vCPUs (AMD EPYC)."]}}